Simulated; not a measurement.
{"material": "amorphous Si₉₁Ba₉ oxide", "nominal_atomic_percent": {"Ba": 3.09, "O": 65.64, "Si": 31.27}, "how_its_cells_were_made": "The learned potential PET-MAD-S 1.6 cooled 6 melts of about 99 atoms (starting temperature 4200 to 4500 K) at 93 to 99 K/ps, with its pressure corrected to DFT's, to 45% of their starting temperature, and then to 300 K in a few ps. VASP, in r²SCAN+rVV10 without spin, then relaxed each glass's atoms and volume at 0 K. Springs kept the hot anions from pairing. So fast a quench leaves more disorder than a real glass has, and the composition may really crystallise or unmix.", "cell": "Number 4 of 6. One cell's values scatter about the glass's.", "atoms_in_the_cell": {"Ba": 3, "O": 65, "Si": 31}, "structure": {"method": "A learned potential's quench, last relaxed in r²SCAN+rVV10 by our DFT code.", "cubic_cell_side_angstrom": 11.57, "positions_angstrom": {"Ba": [[8.52, 10.21, 6.92], [10.44, 5.65, 1.16], [1.17, 0.3, 6.69]], "O": [[5.22, 8.64, 4.46], [10.99, 8.38, 1.06], [9.67, 0.61, 2.7], [3.64, 10.1, 5.8], [4.75, 4.29, 11.1], [8.43, 6.84, 1.37], [3.3, 10.46, 8.9], [5.95, 3.48, 1.7], [4.01, 0.95, 6.62], [7.9, 5.16, 8.5], [10.77, 2.13, 4.47], [4.26, 7.05, 2.65], [2.09, 8.79, 10.55], [2.44, 4.02, 9.87], [1.71, 7.97, 2.27], [3.93, 3.68, 3.33], [6.08, 2.22, 6.24], [7.3, 3.49, 11.09], [0.75, 10.08, 8.47], [5.92, 3.53, 8.2], [2.74, 7.78, 4.66], [5.37, 6.05, 8.56], [9.5, 8.55, 5.55], [6.52, 4.08, 4.13], [6.66, 6.62, 3.9], [5.01, 8.47, 9.25], [3.01, 6.24, 11.31], [11.24, 6.86, 8.09], [2.57, 4.02, 1.01], [10.71, 10.53, 11.2], [7.46, 1.13, 9.82], [5.01, 1.35, 8.79], [6.4, 8.47, 2.03], [10.07, 8.19, 10.15], [9.3, 3.05, 9.57], [1.35, 3.11, 3.17], [10.86, 4.66, 3.65], [8.72, 5.35, 5.01], [2.14, 5.59, 3.13], [6.09, 11.35, 5.36], [11.31, 9.32, 3.55], [11.56, 1.08, 0.77], [6.47, 5.47, 6.32], [1.25, 2.21, 8.2], [1.4, 4.81, 7.59], [10.28, 7.01, 3.6], [8.72, 9.01, 3.02], [5.61, 10.86, 10.22], [11.33, 5.9, 5.76], [1.03, 10.4, 1.52], [5.55, 10.42, 7.61], [8.51, 9.29, 0.45], [4.31, 7.72, 6.79], [5.68, 1.72, 3.65], [0.65, 6.65, 10.49], [1.63, 11.32, 10.69], [9.02, 1.63, 0.27], [3.56, 3.32, 7.48], [8.12, 1.39, 4.71], [5.41, 1.71, 11.39], [2.86, 6.99, 8.83], [10.1, 11.39, 5.38], [10.33, 4.44, 7.66], [9.96, 5.57, 10.0], [10.5, 2.98, 1.97]], "Si": [[5.81, 3.26, 0.13], [5.85, 0.89, 10.06], [7.1, 5.4, 4.85], [10.22, 5.78, 4.62], [6.52, 1.32, 4.98], [4.91, 2.35, 7.47], [10.86, 6.89, 9.64], [2.54, 4.1, 2.64], [9.31, 4.52, 8.91], [2.15, 3.5, 8.29], [5.49, 3.26, 3.21], [2.72, 7.1, 3.18], [0.49, 11.23, 0.23], [4.85, 10.06, 9.05], [11.54, 5.46, 7.29], [11.32, 3.16, 3.37], [10.02, 9.11, 11.5], [3.95, 8.53, 5.45], [4.38, 7.28, 8.34], [8.01, 8.32, 1.71], [4.78, 11.15, 6.34], [8.28, 2.3, 10.58], [2.19, 7.2, 10.29], [3.17, 4.61, 11.17], [9.65, 0.91, 4.34], [5.66, 7.69, 3.22], [9.91, 8.57, 4.03], [6.4, 5.0, 7.88], [0.49, 9.02, 2.15], [1.85, 10.13, 9.58], [10.14, 1.49, 1.41]]}}, "density": {"method": "The volume that VASP's r²SCAN+rVV10 gave after the learned potential's quench.", "known_error": "It was 4% from the measured density (root mean square) in 45 oxide glasses and dense films.", "g_per_cm3": 2.49}, "thermal_conductivity": {"method": "Calculated by the harmonic theory of Allen and Feldman, in r²SCAN+rVV10 without spin, by our plane-wave PAW DFT code. That relaxed the cell's atoms again at its volume, to 0.003 eV/Å, and found its force constants by perturbation theory, at 500 eV and Γ. They were interpolated to 4×4×4 wavevectors, with the long-ranged forces of the Born charges. A mode's diffusivity sums its couplings to the others by the heat flux, and we gave that sum's delta function a Gaussian's standard deviation of 1.5 meV, which is four spacings of the lower half of the modes. The modes have Bose–Einstein statistics, and the structure is frozen at every temperature. Anharmonicity, the long free paths of sound waves, any electrons' heat and a film's interfaces are left out.", "known_error": "It usually reads low, and it failed its check on films. For about 55 bulk oxide glasses at room temperature, it gave a median 0.8 of the measured value, and 0.65 to 1.1 for eight in ten. About a quarter of those were measured as diffusivities, which we multiplied by our own heat capacities. For 19 oxide and nitride films the median was 0.8 too, but that range was 0.5 to 1.6, and it predicted the changes between one laboratory's films no better than assuming none. In–Zn and In–Ga–Zn oxides read 0.45 to 0.75, and no oxide of Hf or Zr could be checked. Other temperatures are nearly unchecked, and the cold values can be much lower still, as Si₃N₄'s was at 100 K.", "at_300_k_w_per_m_k": 0.819, "along_x_y_and_z_at_300_k_w_per_m_k": [0.937, 0.727, 0.794], "by_temperature_w_per_m_k": {"100 K": 0.411, "150 K": 0.567, "200 K": 0.677, "250 K": 0.758, "300 K": 0.819, "400 K": 0.904, "500 K": 0.958, "600 K": 0.993}}, "dielectric_response": {"method": "Perturbation theory in r²SCAN+rVV10 by our DFT code, on a shifted 2×2×2 mesh, with the ions' part from the harmonic modes at Γ. One soft mode can dominate that part in a cell.", "known_error": "These weren't themselves checked against measurements. In 356 oxide cells both constants were a median 2% above those of a method in VASP, whose static constant erred by about 25% against measured oxides. That one was 1.6 to 1.8 times too high for five of nine films with much La or Zr, and only 0.4 to 0.6 of the four highest measured constants, those of Nb₂O₅, SrTa₂O₆, LaLuO₃ and a bismuth borate.", "electronic_dielectric_constant": 2.2, "static_dielectric_constant": 5.39, "mean_born_charges_e": {"Ba": 2.49, "O": -1.63, "Si": 3.17}}, "run_times": ["r²SCAN+rVV10 relaxation, perturbation theory with a field and Allen–Feldman sums in our DFT code (99 atoms): 510 s on 16 vCPUs (AMD EPYC)."]}